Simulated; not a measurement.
{"formula": "GdCu4Tl", "space_group": "F-43m", "property": "Bader charges", "method": {"name": "r²SCAN, with Bader's analysis of the density", "program": "our DFT code", "known_error": "In our tests on over 100 crystals, our DFT code's and VASP's mean charges of an element differed by 0.01 e in the median, and by about 0.3 e at most, in perchlorates, where our DFT code's match a calculation with all the electrons."}, "notes": ["A Bader charge is not an oxidation state: in a salt it's usually smaller, and in an alloy it also counts how the atoms share the space.", "Our own script averages the atoms' charges, and gives any maximum of the density on a bond between two like atoms of a non-metal or metalloid to those atoms.", "Electrons between the atoms, as in an electride, count as an atom's unless the density has a maximum there.", "The values leave out spin–orbit coupling.", "The remaining notes are on the crystal's structure and ground state.", "r²SCAN can choose the wrong magnetic order in a metal."], "caution": "The crystal's structure or ground state is in some doubt; see the notes after the results.", "structure": {"cell": {"a": 7.241}, "sites": [["Gd", "4a", 0, 0, 0], ["Cu", "16e", 0.6247, 0.6247, 0.6247], ["Tl", "4c", 0.25, 0.25, 0.25]], "relaxed_in": "r²SCAN", "starting_structure": "a calculated one from the Open Quantum Materials Database"}, "values": {"mean_charges_e": {"Gd": 1.51, "Cu": -0.27, "Tl": -0.43}, "mean_basin_volumes_Å3": {"Gd": 16.2, "Cu": 14.0, "Tl": 22.6}}, "ground_state": {"method": "r²SCAN", "program": "our DFT code", "energy_above_hull_meV_per_atom": 8, "magnetic_order": "antiferromagnetic"}, "notes_on_the_results": {"notes": ["The remaining notes are on the crystal's structure and ground state.", "The ground state leaves out spin–orbit coupling, which would change its few states at the Fermi level."]}, "run_times": {"this_property": ["Our DFT code, r²SCAN single point with Bader charges, 2 runs (24 atoms, 256 k-points, spin-polarised): 6.5 to 7.8 min each on 16 vCPUs (Intel Xeon)."]}}